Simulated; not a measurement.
{"formula": "Ca2CrNbO6", "space_group": "P2_1/c", "property": "core-level shift in X-ray photoemission", "of": {"line": "Cr 2p", "reference": "chromium, in space group 229"}, "method": {"name": "r²SCAN without a U or spin–orbit coupling, with a core electron taken out of one atom in a supercell of 80 atoms, and the valence electrons relaxed (ΔSCF). Our own script subtracts the reference crystal's result", "program": "VASP 6.6.1, with our DFT code and pydefect 0.10.1 for a charged supercell's images", "known_error": "Our only tests on magnets were ten lines of Fe, Co, Ni, NiO, Co₃Sn₂S₂, CuBi₂O₄ and VN (to which r²SCAN gives moments), of which divalent Cu's lay 1.5 eV below the measured one, and the others from 0.7 below to 0.4 above, while in ionic oxides without moments most lines were about 1 eV too high."}, "notes": ["The hole leaves the supercell charged. The screening part includes a correction of +0.38 eV for its periodic images, with the electrons' permittivity of 5.6 to 5.7 that our DFT code gives in PBEsol+U.", "Counted from the valence band's top, as the known error's measurements of such crystals are too, a shift tells as much of that top as of the atom's charge. Counted from the Fermi level, as most spectra are, the line would lie higher by up to that top's real distance from the conduction band. The top is r²SCAN's, whose error differs between kinds of state, so a small shift between two crystals with unlike tops may be the functional's.", "A positive shift is a higher binding energy than the reference's. The initial-state part is from the level's depth in the ground state, and the screening part is positive where the hole is screened less well than in the reference. Satellites, vibrations and surfaces are left out.", "The level's depth is from the crystal's own cell, and the screening part from two runs of the supercell with the same settings, with the hole and without. There the hole's atom is a species of its own, and the others may have softer PAW files.", "The reference was calculated at its measured structure.", "The remaining notes are on the crystal's structure and ground state.", "In our tests on oxides, the gap in r²SCAN with a U missed measured ones by 0.5 eV on average, and was about as often too wide as too narrow.", "r²SCAN+U can choose the wrong magnetic order, or give one to a crystal that really has none."], "values": {"binding_energy_from_the_valence_band_top_eV": 575.15, "binding_energy_shift_eV": 0.89, "initial_state_part_eV": -1.21, "screening_part_eV": 2.1, "counted_from": "the valence band's top", "reference_counted_from": "the Fermi level"}, "structure": {"cell": {"a": 5.403, "b": 5.518, "c": 9.39, "beta": 124.93}, "sites": [["Ca", "4e", 0.2382, 0.0462, 0.7486], ["Cr", "2a", 0, 0, 0], ["Nb", "2d", 0.5, 0, 0.5], ["O", "4e", 0.1634, 0.2069, 0.4573], ["O", "4e", 0.2494, 0.7084, 0.4551], ["O", "4e", 0.3339, 0.0234, 0.25]], "relaxed_in": "r²SCAN+U (U = 1 eV on Cr)", "starting_structure": "a calculated one from the Open Quantum Materials Database"}, "ground_state": {"method": "r²SCAN+U", "program": "our DFT code", "energy_above_hull_meV_per_atom": 0, "magnetic_order": "antiferromagnetic"}, "notes_on_the_results": {"notes": ["The spins were started in the crystal's antiferromagnetic order, but without its U. The reference, chromium, is calculated with no moments allowed, so any shift includes what the moments themselves do. The calculated moment on Cr, if it is real, would split the line into a multiplet. That is left out, since the level is averaged over both spins, so a spectrum's tallest peak may lie elsewhere. The hole changes its atom's valence moment from 2.4 to 2.8 μB. A real line then has satellites, and this is the energy of its best screened part."]}, "run_times": {"this_property": ["Our DFT code, PBEsol+U DFPT permittivity and Born charges with their ground state (20 atoms, 90 k-points, further k-points of its own for the field's response, spin-polarised): 1.9 min on 16 vCPUs (AMD EPYC).", "pydefect, image-charge correction: 2 s on 4 vCPUs (AMD EPYC).", "Its runs, timed or not, include those on its reference."]}}